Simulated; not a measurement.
{"material": "amorphous SiO₂/largely crystalline HfO₂ with an oxide layer of 75% Ba and 25% Sr", "family": "dipole layers between amorphous silica and largely crystalline hafnia", "design": {"dopant": "Sr", "codopant": "Ba", "share": 75}, "added_cations_1e14_per_cm2": {"Ba": 5.44, "Sr": 1.81}, "method": "Learned potentials made this structure. NEP89 quenched the two films, and PET-MAD relaxed them, and then, with every mass set to 25 u, melted the middle of the stack at 5000 K, held it at 3200 K for 4.5 ps, cooled it to 1400 K in 9 ps and then to 100 K, and relaxed it. r²SCAN at 500 eV (PAW, Γ point, dipole correction) then relaxed it for up to 12 steps, towards 0.12 eV/Å. Atoms tagged 0 stayed where the potentials put them, and those tagged 2 moved as one body. The undoped stacks' and crystalline oxides' values were calculated beforehand in the DFT code, with the same PAW files. A threshold shift is the vacuum step of a blank, which is the same stack with a layer of HfO₂, less this stack's.", "check_against_measurements": "This method missed its check: for six elements, differences between mean shifts were 0.32 V off, where 0.25 was allowed and predicting no change gives 0.44. That supports a large change's direction, and not its size. The other quantities are unchecked. No measured shift was compared for Ba. Measured with Sr alone, in other stacks: the most negative of five caps of unknown dose (Kirsch et al., Applied Physics Letters, 2008), whose shifts were 0.25 to 0.6 V in size (Sivasubramani et al., VLSI Symposium 2007).", "limits": "There is no silicon channel, gate metal or fixed charge, and the layer was put at the interface by hand. The potentials have no explicit long-range electrostatics. PET-MAD's energies favour large dipoles more than r²SCAN's do, so it probably exaggerates differences between layers. The slab's free faces can set its gap. The melt's height is fixed by an assumed volume for each oxide, which the added thickness mostly repeats.", "note": "This is one small glass. Its step scatters from glass to glass by 0.6 to 1.2 V, depending on the layer, so only the mean of many is a prediction. A state's shares are as the DFT code divides it among the atoms, and another division would give other shares.", "zero_of_the_shifts": "The blank only adds HfO₂ to HfO₂, which should shift nothing, yet its vacuum step lies 0.26 ± 0.05 V from that of the stack with no layer, for an unknown cause. So the zero of these shifts is unsure by about that much, and those from the blank were mostly more negative than the measured ones.", "threshold_shift_of_all_cells_V": {"mean": -1.369, "standard_error": 0.078, "cells": 128, "mean_from_the_stack_with_no_layer": -1.104}, "r2SCAN": {"vacuum_step_hafnia_less_silica_eV": -1.196, "slab_gap_eV": 4.118, "highest_filled_state_shares": {"Si": 0.0, "O": 0.89, "Hf": 0.01, "Sr": 0.0, "Ba": 0.1}, "lowest_empty_state_shares": {"Si": 0.0, "O": 0.38, "Hf": 0.61, "Sr": 0.0, "Ba": 0.0}, "threshold_shift_V": -0.583, "largest_force_left_eV_per_angstrom": 0.355, "dopants": {"Ba": {"effective_coordination_number": 5.32, "oxygen_bond_angstrom": 2.675, "share_of_its_oxygens_on_Si": 0.42, "share_of_its_oxygens_on_Hf": 0.54}, "Sr": {"effective_coordination_number": 4.34, "oxygen_bond_angstrom": 2.477, "share_of_its_oxygens_on_Si": 0.44, "share_of_its_oxygens_on_Hf": 0.56}}, "Si_O_Si_bridges": 45, "oxygens_on_one_Si": 6, "O_O_bonds": 0}, "structure_from_the_learned_potentials": {"cell_angstrom": [10.5, 10.5, 29.0], "elements": "Si O O Si O O O O O O O O O O Si O O O O Si O Si O Si O O O Si O O Si O Si Si O O O O O Si O O Si Si Si Si Si O O O O O O Si Si O O O Si Si Si Si O O O O O O Si Si O O O O O Hf O O Hf Hf O O O Hf Hf O Hf O Hf O O Hf O O O O O O O O O O Hf Hf O Hf O Hf Hf Hf O O Hf O O O O O O O O Hf O O O O O O Hf O O Hf O Hf Hf O Hf O Hf Hf Hf O O O Sr Ba O O Ba Ba Ba O O O Ba O O Ba Sr O", "tags": "0110000011001011011111110101001001100110111010111110011011000011000001101222211212122212221112222212212111211111211122111211212112221111222121221111111111111111", "positions_angstrom": [[5.218, 5.362, 7.831], [0.726, 6.11, 11.614], [8.764, 3.5, 9.208], [4.324, 3.213, 5.942], [1.137, 1.319, 5.758], [6.629, 0.207, 5.96], [0.399, 10.289, 7.912], [4.559, 6.758, 7.272], [3.407, 3.483, 9.747], [2.202, 1.375, 12.356], [2.836, 3.386, 5.3], [2.194, 7.564, 6.488], [0.814, 8.381, 9.948], [7.838, 1.337, 8.078], [1.849, 3.309, 9.18], [9.12, 5.969, 9.908], [4.456, 1.588, 6.071], [8.884, 9.088, 9.42], [7.139, 7.387, 10.972], [8.448, 0.87, 12.046], [5.556, 5.862, 9.354], [4.436, 9.753, 9.257], [3.7, 10.432, 10.514], [4.828, 3.186, 10.546], [0.028, 6.51, 5.34], [10.099, 1.011, 11.892], [10.154, 7.907, 7.493], [0.591, 7.753, 11.464], [5.563, 3.87, 5.066], [4.366, 4.037, 7.365], [0.875, 1.975, 11.64], [4.326, 9.26, 6.12], [7.028, 4.199, 5.768], [9.686, 4.872, 8.952], [9.471, 7.904, 11.763], [3.38, 8.829, 8.484], [7.637, 2.713, 5.976], [5.519, 8.651, 9.735], [4.653, 1.98, 11.594], [1.472, 2.885, 6.037], [1.35, 8.449, 12.653], [7.898, 9.847, 11.73], [5.639, 7.171, 10.346], [0.607, 7.782, 6.17], [1.334, 4.952, 12.542], [0.201, 0.11, 6.291], [8.309, 8.547, 10.832], [2.866, 4.733, 12.079], [0.565, 3.482, 12.31], [8.091, 1.182, 13.565], [4.58, 6.854, 11.536], [1.792, 2.91, 7.628], [9.182, 0.542, 5.979], [4.305, 5.446, 12.353], [7.623, 2.366, 9.34], [9.522, 5.233, 7.389], [6.069, 2.955, 9.479], [1.191, 2.113, 10.071], [10.381, 8.952, 8.725], [7.81, 1.194, 6.476], [5.103, 0.162, 6.512], [3.623, 8.076, 7.059], [0.794, 4.539, 9.289], [7.834, 1.773, 10.844], [5.194, 0.178, 8.12], [0.514, 9.245, 5.456], [6.644, 5.122, 7.063], [0.252, 3.848, 5.564], [9.777, 5.136, 5.802], [3.696, 0.703, 11.98], [4.395, 5.702, 13.914], [8.309, 4.967, 5.08], [0.658, 1.755, 19.542], [5.627, 8.544, 22.109], [5.628, 5.825, 21.925], [2.13, 7.079, 23.506], [2.129, 5.826, 21.925], [2.111, 9.736, 18.157], [9.094, 6.236, 19.82], [5.625, 1.824, 23.498], [7.394, 10.233, 19.99], [3.875, 0.531, 23.863], [3.864, 9.819, 20.295], [7.376, 9.661, 22.395], [0.377, 4.416, 22.412], [2.124, 3.299, 22.116], [3.855, 8.43, 18.107], [7.374, 2.971, 23.932], [9.124, 1.824, 23.501], [9.127, 3.302, 22.12], [8.824, 2.249, 18.714], [4.089, 3.407, 18.452], [3.988, 2.726, 16.628], [7.376, 8.225, 23.929], [2.12, 0.575, 21.912], [9.131, 5.83, 21.931], [9.124, 0.577, 21.912], [2.129, 8.546, 22.108], [7.401, 7.354, 20.052], [0.375, 2.97, 23.934], [5.625, 0.573, 21.911], [0.38, 8.1, 16.035], [3.877, 4.414, 22.405], [2.129, 0.375, 19.81], [0.415, 4.651, 20.292], [5.683, 6.188, 19.806], [3.878, 8.227, 23.927], [2.171, 5.944, 19.707], [7.396, 3.696, 18.374], [0.276, 3.446, 18.558], [7.376, 4.752, 20.236], [3.918, 4.646, 20.266], [5.628, 7.077, 23.508], [5.602, 4.847, 18.212], [3.883, 7.147, 19.822], [3.598, 1.754, 19.517], [7.374, 0.529, 23.868], [3.88, 5.782, 23.88], [7.373, 9.385, 16.323], [8.962, 7.432, 18.006], [5.8, 7.468, 18.104], [3.878, 9.662, 22.391], [5.982, 2.322, 18.872], [2.166, 4.326, 18.334], [7.378, 5.782, 23.885], [2.185, 7.118, 17.947], [9.128, 8.548, 22.117], [0.38, 9.836, 20.317], [9.336, 0.596, 19.755], [5.627, 3.298, 22.113], [0.385, 5.783, 23.888], [2.124, 1.824, 23.499], [9.221, 4.818, 18.353], [5.424, 0.633, 19.774], [7.399, 8.798, 18.203], [0.407, 7.152, 19.718], [0.379, 9.664, 22.393], [0.372, 0.529, 23.868], [9.13, 7.081, 23.513], [0.431, 8.387, 17.964], [7.377, 4.416, 22.41], [4.067, 8.437, 16.168], [3.875, 2.971, 23.929], [0.382, 8.227, 23.927], [2.444, 7.672, 14.586], [5.189, 0.227, 15.552], [5.382, 10.006, 18.175], [7.57, 3.679, 16.441], [6.029, 6.113, 15.769], [8.229, 5.116, 12.014], [9.75, 5.55, 15.891], [1.246, 5.28, 14.115], [9.421, 9.989, 18.121], [4.175, 10.435, 13.268], [8.975, 8.713, 14.296], [8.094, 6.387, 14.272], [5.328, 4.395, 11.583], [8.83, 1.479, 16.012], [2.295, 3.279, 15.171], [0.342, 3.055, 16.588]]}, "structure_after_r2SCAN": {"cell_angstrom": [10.5, 10.5, 29.0], "elements": "Si O O Si O O O O O O O O O O Si O O O O Si O Si O Si O O O Si O O Si O Si Si O O O O O Si O O Si Si Si Si Si O O O O O O Si Si O O O Si Si Si Si O O O O O O Si Si O O O O O Hf O O Hf Hf O O O Hf Hf O Hf O Hf O O Hf O O O O O O O O O O Hf Hf O Hf O Hf Hf Hf O O Hf O O O O O O O O Hf O O O O O O Hf O O Hf O Hf Hf O Hf O Hf Hf Hf O O O Sr Ba O O Ba Ba Ba O O O Ba O O Ba Sr O", "tags": "0110000011001011011111110101001001100110111010111110011011000011000001101222211212122212221112222212212111211111211122111211212112221111222121221111111111111111", "positions_angstrom": [[5.218, 5.362, 7.831], [0.959, 6.122, 11.478], [8.796, 3.501, 9.222], [4.324, 3.213, 5.942], [1.137, 1.319, 5.758], [6.629, 0.207, 5.96], [0.399, 10.289, 7.912], [4.559, 6.758, 7.272], [3.447, 3.408, 9.73], [2.263, 1.35, 12.336], [2.836, 3.386, 5.3], [2.194, 7.564, 6.488], [0.905, 8.375, 9.844], [7.838, 1.337, 8.078], [1.874, 3.275, 9.181], [9.202, 5.978, 9.895], [4.456, 1.588, 6.071], [8.924, 9.122, 9.458], [7.236, 7.411, 10.972], [8.489, 0.91, 12.083], [5.593, 5.885, 9.341], [4.454, 9.741, 9.247], [3.729, 10.436, 10.496], [4.885, 3.129, 10.514], [0.028, 6.51, 5.34], [10.15, 1.111, 12.053], [10.154, 7.907, 7.493], [0.755, 7.743, 11.349], [5.563, 3.87, 5.066], [4.366, 4.037, 7.365], [0.95, 2.015, 11.666], [4.326, 9.26, 6.12], [7.028, 4.199, 5.768], [9.728, 4.859, 8.944], [9.645, 7.886, 11.698], [3.38, 8.829, 8.484], [7.637, 2.713, 5.976], [5.545, 8.653, 9.742], [4.717, 1.957, 11.611], [1.472, 2.885, 6.037], [1.557, 8.502, 12.472], [8.065, 9.834, 11.829], [5.741, 7.181, 10.339], [0.607, 7.782, 6.17], [1.57, 4.996, 12.45], [0.201, 0.11, 6.291], [8.419, 8.548, 10.883], [3.085, 4.695, 11.975], [0.722, 3.557, 12.271], [8.008, 1.301, 13.547], [4.733, 6.84, 11.578], [1.792, 2.91, 7.628], [9.182, 0.542, 5.979], [4.522, 5.373, 12.301], [7.666, 2.355, 9.336], [9.522, 5.233, 7.389], [6.1, 2.884, 9.436], [1.197, 2.093, 10.078], [10.381, 8.952, 8.725], [7.81, 1.194, 6.476], [5.103, 0.162, 6.512], [3.623, 8.076, 7.059], [0.832, 4.519, 9.277], [7.904, 1.71, 10.808], [5.194, 0.178, 8.12], [0.514, 9.245, 5.456], [6.644, 5.122, 7.063], [0.252, 3.848, 5.564], [9.777, 5.136, 5.802], [3.74, 0.684, 11.963], [4.721, 5.532, 13.867], [8.309, 4.967, 5.08], [1.613, 1.898, 19.197], [6.586, 8.707, 21.8], [6.587, 5.988, 21.615], [3.089, 7.242, 23.197], [3.088, 5.989, 21.615], [3.065, 9.911, 17.838], [10.008, 6.438, 19.541], [6.584, 1.987, 23.189], [8.338, 10.406, 19.65], [4.834, 0.694, 23.553], [4.809, 9.972, 19.994], [8.335, 9.825, 22.086], [1.336, 4.58, 22.103], [3.083, 3.462, 21.807], [4.785, 8.593, 17.778], [8.332, 3.134, 23.623], [10.082, 1.987, 23.191], [10.085, 3.465, 21.81], [9.765, 2.426, 18.43], [5.056, 3.55, 18.199], [4.972, 2.93, 16.362], [8.334, 8.389, 23.619], [3.079, 0.739, 21.602], [10.089, 5.993, 21.622], [10.082, 0.74, 21.602], [3.087, 8.709, 21.799], [8.317, 7.539, 19.794], [1.333, 3.134, 23.624], [6.584, 0.736, 21.601], [1.268, 8.356, 15.762], [4.835, 4.577, 22.096], [3.08, 0.529, 19.506], [1.403, 4.802, 19.988], [6.622, 6.369, 19.516], [4.837, 8.391, 23.618], [3.105, 6.101, 19.387], [8.326, 3.858, 18.098], [1.179, 3.614, 18.276], [8.31, 4.928, 19.947], [4.848, 4.809, 19.963], [6.586, 7.241, 23.198], [6.544, 5.018, 17.937], [4.817, 7.311, 19.497], [4.547, 1.901, 19.228], [8.332, 0.692, 23.558], [4.839, 5.946, 23.57], [8.278, 9.71, 16.091], [9.874, 7.644, 17.74], [6.748, 7.65, 17.8], [4.836, 9.825, 22.082], [6.928, 2.488, 18.613], [3.117, 4.48, 17.975], [8.336, 5.946, 23.576], [3.106, 7.276, 17.646], [10.086, 8.712, 21.808], [1.337, 9.987, 20.001], [10.301, 0.764, 19.438], [6.586, 3.461, 21.804], [1.344, 5.946, 23.579], [3.082, 1.987, 23.19], [10.13, 4.998, 18.106], [6.358, 0.785, 19.465], [8.308, 9.014, 17.905], [1.341, 7.307, 19.422], [1.337, 9.827, 22.084], [1.331, 0.692, 23.559], [10.088, 7.244, 23.204], [1.366, 8.578, 17.686], [8.335, 4.579, 22.101], [4.969, 8.535, 15.841], [4.833, 3.135, 23.619], [1.34, 8.39, 23.618], [3.205, 8.178, 14.173], [6.008, 0.49, 15.189], [6.266, 10.193, 17.848], [8.47, 3.832, 16.167], [6.59, 6.222, 15.536], [8.458, 5.143, 12.044], [10.365, 5.78, 15.691], [1.644, 5.443, 13.97], [10.393, 10.191, 17.803], [4.223, 10.359, 13.222], [9.703, 8.842, 14.147], [8.586, 6.566, 14.125], [5.501, 4.339, 11.489], [9.75, 1.676, 15.686], [3.199, 3.966, 15.249], [1.169, 3.301, 16.328]]}, "run_times": ["melt and quench of 2 cells with the learned potential PET-MAD, 64 runs (160 atoms): 3,698 to 8,943 s each on 4 vCPUs (AMD EPYC, Intel Xeon).", "r²SCAN relaxation, 128 runs (160 atoms): 133 to 767 s each on 16 vCPUs (AMD EPYC, Intel Xeon).", "HSE06 single point, 4 runs (160 atoms): 456 to 1,087 s each on 16 vCPUs (AMD EPYC, Intel Xeon)."]}